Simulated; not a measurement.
{"formula": "Y6Pd2Zn", "space_group": "Immm", "property": "electric field gradients and quadrupole couplings", "method": {"name": "r²SCAN", "program": "our DFT code", "known_error": "In our tests on 74 crystals, 83 quadrupole couplings of various elements lay typically 10% from the measured ones, and within 25% four times in five, though small ones can be far off."}, "notes": ["The gradients are for atoms at rest. Vzz is the tensor's principal value of largest size. A coupling is the size of eQVzz/h, for the isotope's tabulated quadrupole moment Q (Stone, IAEA, INDC(NDS)-0833, 2021). A site's number counts its element's sites in the structure's order."], "caution": "Some of these results are doubtful; see the notes after them.", "values": {"sites": {"Y1": {"Vzz_1e21_V_per_m2": 4.87, "asymmetry": 0.93}, "Y2": {"Vzz_1e21_V_per_m2": 1.68, "asymmetry": 0.75}, "Y3": {"Vzz_1e21_V_per_m2": -6.55, "asymmetry": 0.31}, "Pd1": {"Vzz_1e21_V_per_m2": 13.4, "asymmetry": 0.36, "isotope": "105Pd", "quadrupole_coupling_size_MHz": 213, "highest_NQR_line_MHz": 62.4}, "Pd2": {"Vzz_1e21_V_per_m2": -12.3, "asymmetry": 0.84, "isotope": "105Pd", "quadrupole_coupling_size_MHz": 197, "highest_NQR_line_MHz": 53.4}, "Zn1": {"Vzz_1e21_V_per_m2": -1.92, "asymmetry": 0.84, "Vzz_axis": "along c", "isotope": "67Zn", "quadrupole_coupling_size_MHz": 5.67, "highest_NQR_line_MHz": 1.54}, "Zn2": {"Vzz_1e21_V_per_m2": 2.74, "asymmetry": 0.45, "Vzz_axis": "along b (towards a neighbouring Pd)", "isotope": "67Zn", "quadrupole_coupling_size_MHz": 8.1, "highest_NQR_line_MHz": 2.34}}}, "structure": {"cell": {"a": 9.446, "b": 9.756, "c": 10.209}, "sites": [["Y", "8l", 0, 0.3101, 0.2391], ["Y", "8m", 0.2005, 0, 0.1699], ["Y", "8n", 0.2825, 0.3225, 0], ["Pd", "4g", 0, 0.1582, 0], ["Pd", "4i", 0, 0, 0.367], ["Zn", "2b", 0, 0.5, 0.5], ["Zn", "2d", 0.5, 0, 0.5]], "relaxed_in": "r²SCAN", "starting_structure": "a calculated one from the Alexandria database"}, "ground_state": {"method": "r²SCAN", "program": "our DFT code", "energy_above_hull_meV_per_atom": 17, "magnetic_order": "none"}, "notes_on_the_results": {"notes": ["The gradient at Pd1 and Pd2 is what is left of large parts that cancel. In our repeats of gradients over 0.3 × 10²¹ V/m² that passed our other checks, our DFT code's and VASP's sizes differed by over a quarter at 3 of 36 sites of Pd and 12 of 55 of Pt.", "At Y1, Y2, Y3, Pd1 and Pd2, a coarser mesh of k-points may change the gradient by up to a quarter, or by 0.04 × 10²¹ V/m² where it is small.", "Where the asymmetry is near 1, Vzz's sign and axis say little."]}, "run_times": {"this_property": ["Our DFT code, r²SCAN single point with electric field gradients, 2 runs (18 atoms): 18 s (192 k-points) and 34 s (500 k-points) on 16 vCPUs (AMD EPYC)."]}}